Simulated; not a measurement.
{"formula": "SrCo2V2O8", "space_group": "I4_1cd", "property": "lattice thermal conductivity", "of": {"temperature_K": 600}, "method": {"name": "the phonons' Boltzmann equation with three-phonon, four-phonon and isotope scattering but none by spins, and wave-like tunnelling between branches, on forces from r²SCAN+U", "program": "The DFT code, phono3py 4.13 and FourPhonon 1.3, with our own scripts for the force constants", "known_error": "In our test of r²SCAN near 300 K on 7 crystals with such strongly damped phonons, it was typically a factor of 1.4 from the measured value, and mostly too low. None of those was a metal or a magnet, or held hydrogen."}, "notes": ["The crystal is taken as perfectly ordered, and any mixing of its elements on one kind of site, as in a solid solution, would usually lower the conductivity, and greatly if their masses differ widely.", "The conductivity is a mean over directions, for the perfect lattice as it is at 0 K, whether or not that survives to this temperature.", "The force constants were fitted to the forces in 36 randomly displaced supercells, with Born charges found by perturbation theory with PBEsol+U, on the crystal as relaxed in that, with a U of 3.32 eV on Co and 2.4 eV on V.", "The forces are those of the antiferromagnetic state that was calculated, at 0 K. Heat that the spins carry is left out, and so is their scattering of phonons. That scattering would lower the lattice's part, above all where the spins are disordered. In our test at 300 K, MnF₂, MnO and MnTe, and NiO and Fe₂O₃ with a U, came out at 0.7 to 1.4 times their measured conductivities, but Cr₂O₃ at 3.4 times.", "The strongest bonds set the cubic forces' share, which says little of a loosely held atom.", "The carriers' medians are weighted by the heat that each mode carries, and that of the free path needn't be the product of the other two. These medians follow whichever modes still carry the heat, so more scattering can raise them.", "Branches are counted from the lowest at each wavevector.", "The phonons' mesh has 90 wavevectors, and a listed mode's share of the heat is that of all its equivalent wavevectors together. The modes nearest Γ also stand for the longer waves that the mesh misses, so their shares, and those of the lowest frequencies, depend on the mesh. The four-phonon rates are sampled at random, so the lifetime and share of a mode that is scattered mostly that way can be far off.", "Tunnelling between branches is in the conductivity, and is left out of the shares of the heat and of the medians.", "An element's sites are numbered in the order in which the structure lists them.", "The heat capacity and the diffusivity too are the vibrations' alone.", "Wavevectors q are in the reciprocal axes of the conventional cell.", "The remaining notes are on the crystal's structure and ground state.", "In our tests on oxides, the gap in r²SCAN with a U missed measured ones by 0.5 eV on average, and was about as often too wide as too narrow.", "r²SCAN+U can choose the wrong magnetic order, or give one to a crystal that really has none."], "caution": "Some of these results are doubtful; see the notes after them.", "values": {"conductivity_W_per_m_K": 1.3, "conductivity_by_axis_W_per_m_K": {"a": 1.2, "b": 1.2, "c": 1.4}, "isotopically_pure_conductivity_W_per_m_K": 1.3, "conductivity_in_100_nm_grains_W_per_m_K": 1.2, "conductivity_by_axis_within_one_100_nm_grain_W_per_m_K": {"a": 1.2, "b": 1.2, "c": 1.4}, "frequency_below_which_heat_is_carried_in_100_nm_grains_cm-1": {"50%": 49, "90%": 314}, "percent_of_heat_by_the_lowest_three_branches_in_100_nm_grains": 61, "lattice_thermal_diffusivity_mm2_per_s": 0.41, "isochoric_heat_capacity_MJ_per_m3_K": 3.11, "heat_carriers": {"median_free_path_nm": 5.7, "median_speed_km_per_s": 2.7, "median_lifetime_ps": 2.4, "percent_of_heat_capacity_that_carries_half_the_heat": 0.36}, "frequency_below_which_heat_is_carried_cm-1": {"50%": 48, "90%": 298}, "percent_of_heat_by_frequency_cm-1": {"0 to 50": 49, "50 to 100": 23, "100 to 150": 9, "150 to 200": 4, "200 to 250": 3, "250 to 300": 3, "300 to 350": 3, "350 to 400": 2, "over 400": 5}, "percent_of_heat_by_branch": {"1": 26, "2": 25, "3": 14, "4": 2, "5": 1, "6": 0, "7 to 156": 32}, "modes_that_carry_the_most_heat": [{"branch": 2, "at": "q = (1/3, 0, 1/5)", "equivalent_wavevectors": 8, "frequency_cm-1": 37, "speed_km_per_s": 3.0, "lifetime_ps": 4.5, "percent_of_heat": 7.8}, {"branch": 1, "at": "q = (1/3, 0, 0)", "equivalent_wavevectors": 4, "frequency_cm-1": 28, "speed_km_per_s": 3.0, "lifetime_ps": 6.9, "percent_of_heat": 7.7}, {"branch": 3, "at": "q = (1/3, 0, 0)", "equivalent_wavevectors": 4, "frequency_cm-1": 50, "speed_km_per_s": 4.6, "lifetime_ps": 2.5, "percent_of_heat": 6.7}, {"branch": 1, "at": "q = (1/3, 0, 1/5)", "equivalent_wavevectors": 8, "frequency_cm-1": 36, "speed_km_per_s": 2.8, "lifetime_ps": 4.1, "percent_of_heat": 6.3}, {"branch": 2, "at": "q = (1/3, 0, 0)", "equivalent_wavevectors": 4, "frequency_cm-1": 29, "speed_km_per_s": 3.0, "lifetime_ps": 5.2, "percent_of_heat": 5.8}, {"branch": 3, "at": "q = (0, 0, 1/5)", "equivalent_wavevectors": 2, "frequency_cm-1": 43, "speed_km_per_s": 4.9, "lifetime_ps": 4.0, "percent_of_heat": 4.8}, {"branch": 2, "at": "q = (0, 0, 1/5)", "equivalent_wavevectors": 2, "frequency_cm-1": 25, "speed_km_per_s": 3.1, "lifetime_ps": 7.9, "percent_of_heat": 3.8}, {"branch": 1, "at": "q = (0, 0, 1/5)", "equivalent_wavevectors": 2, "frequency_cm-1": 25, "speed_km_per_s": 3.1, "lifetime_ps": 7.9, "percent_of_heat": 3.8}], "heat_capacity_weighted_anharmonic_linewidth_percent_of_frequency": 6.8, "cubic_forces_at_classical_thermal_displacements_percent_of_harmonic": 21, "four_phonon_percent_of_heat_carrying_phonons_scattering": 18, "tunnelling_percent_of_conductivity": 64}, "structure": {"cell": {"a": 12.256, "c": 8.457}, "sites": [["Sr", "8a", 0, 0, 0], ["Co", "16b", 0.1666, 0.1702, 0.2883], ["V", "16b", 0.0796, 0.2616, 0.9178], ["O", "16b", 0.0007, 0.173, 0.3197], ["O", "16b", 0.0035, 0.3554, 0.5076], ["O", "16b", 0.1559, 0.1831, 0.048], ["O", "16b", 0.1594, 0.332, 0.782]], "relaxed_in": "r²SCAN+U (U = 2.3 eV on Co and 1 eV on V)", "starting_structure": "a calculated one from the Materials Project"}, "ground_state": {"method": "r²SCAN+U", "program": "dft", "energy_above_hull_meV_per_atom": 0, "magnetic_order": "antiferromagnetic"}, "notes_on_the_results": {"notes": ["The conductivity would be 9% higher without four-phonon scattering, and unchanged in the relaxation-time approximation.", "Our own correction for the longest sound waves, which phono3py's mesh samples poorly, gives 8% of the conductivity.", "The grains' walls are taken to scatter every phonon. The conductivity in grains includes 0.82 W/(m K) of tunnelling, which was calculated again with the walls' scattering added to the modes' widths. The values by axis within one grain include tunnelling.", "Tunnelling isn't calculated again for the mean values without four-phonon scattering and with one isotope of each element, but is held at 0.82 W/(m K).", "By the fitted force constants, the lowest optical mode at Γ is 57 cm⁻¹, with 44% of its kinetic energy on O (15% on O3 and 11% on O4), 30% on V and 19% on Co; and the lowest mode of the waves that double the cell, at q = (1/2, 1/2, 0), is 48 cm⁻¹, with 56% of its kinetic energy on Sr, 19% on O, 14% on V and 11% on Co. A mode can be low because its atoms are heavy, so these shares needn't show which atom is held most loosely.", "At 600 K its phonons are strongly damped. Heat then also shifts their frequencies, which is left out, and can change the value by a third or more.", "A separate calculation of its harmonic spectrum, by frozen waves, found no imaginary mode at its own wavevectors."]}, "run_times": {"this_property": ["Drawing of randomly displaced supercells: 5 s on 4 vCPUs (AMD EPYC).", "r²SCAN+U single point, 40 runs (spin-polarised): from 86 s (156 atoms, 2 k-points) to 18 min (260 atoms, 2 k-points) on 16 vCPUs, summing to 3.9 h.", "PBEsol+U single point, 3 runs (52 atoms, spin-polarised): from 29 s (3×3×3 k-mesh) to 2.5 min (81 k-points) on 16 vCPUs (Intel Xeon), summing to 3.8 min.", "PBEsol+U search for the lowest filling of the orbitals (52 atoms, 2×2×2 k-mesh, spin-polarised, light settings): 6.3 min on 16 vCPUs (Intel Xeon).", "PBEsol+U relaxation (52 atoms, 3×3×3 k-mesh, spin-polarised, 6 steps): 83 s on 16 vCPUs (Intel Xeon).", "PBEsol+U single point with band energies, 2 runs (52 atoms, 81 k-points, spin-polarised): 85 s (bands at 4 k-points) and 3.0 min (bands at 32 k-points) on 16 vCPUs (Intel Xeon).", "PBEsol+U DFPT permittivity and Born charges with their ground state (52 atoms, 32 k-points, 64-point k-mesh for the field's response in a reduced basis, spin-polarised): 25 min on 32 vCPUs (Intel Xeon).", "phono3py and FourPhonon, phonon Boltzmann transport with three-phonon scattering and randomly sampled four-phonon processes, after a fit of force constants to given forces (52 atoms, 90 three-phonon q-points): 10 min on 16 vCPUs (Intel Xeon).", "Together these used 83 vCPU-hours."]}}